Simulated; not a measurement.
{"formula": "Nd2AlO3N", "space_group": "I4mm", "property": "second-order optical susceptibility", "method": {"name": "r²SCAN perturbation theory to third order, for the electrons at low frequency with the ions held", "program": "Our DFT code for the response for the crystal's structure, with our own scripts for the figures over directions", "known_error": "In our tests on CdTe, ZnGeP₂, GaAs and ZnO, whose gaps in r²SCAN are under 1.5 eV, the largest entries were 1.2, 1.2, 1.35 and 3.2 times those measured with infrared light (ZnO's by Zu et al., arXiv:2304.14532), and a smaller entry was far rougher."}, "notes": ["The response has local fields but no excitons, and keeps r²SCAN's own gap, which is about 1.4 eV on its k-mesh, though a mesh can miss the band edges.", "d is half of χ⁽²⁾, in Voigt's notation with x, y and z along a, b and c. Symmetry, and Kleinman's at low frequency, gives the entries that aren't listed, and all change sign in the inverted crystal.", "A powder's d is Kurtz and Perry's root mean square over orientations, which ignores phase matching. The largest d is a size, without its sign.", "The tests that give the known error had no compound of Nd.", "The remaining notes are on the crystal's structure and ground state.", "Nd is calculated as trivalent, with its 4f electrons held in the core, so their moment and levels are left out. Its PAW file is pslibrary's, regenerated with an added f projector that was set by agreement with VASP.", "The gap in r²SCAN is typically 20 to 30% too narrow, by our tests."], "values": {"powder_d_pm_per_V": 7.51, "largest_d_with_pump_and_harmonic_polarised_alike_pm_per_V": 8.34, "light_polarised_for_that_d": "at θ = 59° from z, at any φ", "d_pm_per_V": {"d31": 8.02, "d33": -5.62}, "refractive_indices_for_light_polarised": {"across c": 2.358, "along c": 2.326}, "miller_ratio_pm_per_V": 0.082}, "structure": {"cell": {"a": 3.711, "c": 12.541}, "sites": [["Nd", "2a", 0, 0, 0], ["Nd", "2a", 0, 0, 0.2881], ["Al", "2a", 0, 0, 0.6504], ["O", "2a", 0, 0, 0.4788], ["O", "4b", 0, 0.5, 0.1382], ["N", "2a", 0, 0, 0.811]], "relaxed_in": "r²SCAN", "starting_structure": "a measured one from the Crystallography Open Database"}, "ground_state": {"method": "r²SCAN", "program": "our DFT code", "energy_above_hull_meV_per_atom": 22, "magnetic_order_without_4f_moments": "none"}, "notes_on_the_results": {"notes": ["Miller's ratio is the powder's d over the cube of the mean linear susceptibility. The run bounds its own numerical error at 0.01 pm/V in an entry of d, which leaves out the errors of the cutoff and the PAW data.", "The structure was relaxed with older ones, and in this build has forces of up to 0.11 eV/Å. That build's file for Nd also holds the 4f electrons in the core. It would give a slightly different structure, which could change the smaller entries, but all the values are for the printed structure."]}, "run_times": {"this_property": ["Our DFT code, r²SCAN DFPT Raman tensors and χ⁽²⁾ with their ground state (7 atoms, 6×6×6 k-mesh, further k-points of its own for the field's response): 84 s on 16 vCPUs (Intel Xeon)."]}}